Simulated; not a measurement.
{"formula": "SrLa5N6", "space_group": "C2/m", "property": "Bader charges", "method": {"name": "r²SCAN, with Bader's analysis of the density", "program": "our DFT code", "known_error": "In our tests on over 100 crystals, our DFT code's and VASP's mean charges of an element differed by 0.01 e in the median, and by about 0.3 e at most, in perchlorates, where our DFT code's match a calculation with all the electrons."}, "notes": ["A Bader charge is not an oxidation state: in a salt it's usually smaller, and in an alloy it also counts how the atoms share the space.", "Our own script averages the atoms' charges, and gives any maximum of the density on a bond between two like atoms of a non-metal or metalloid to those atoms.", "Electrons between the atoms, as in an electride, count as an atom's unless the density has a maximum there."], "structure": {"cell": {"a": 6.501, "b": 11.184, "c": 6.496, "beta": 110.04}, "sites": [["Sr", "2a", 0, 0, 0], ["La", "2d", 0, 0.5, 0.5], ["La", "4g", 0, 0.333, 0], ["La", "4h", 0, 0.1671, 0.5], ["N", "4i", 0.2646, 0, 0.743], ["N", "8j", 0.2393, 0.3249, 0.7437]], "relaxed_in": "r²SCAN", "starting_structure": "a calculated one from the Alexandria database"}, "values": {"mean_charges_e": {"Sr": 1.44, "La": 1.81, "N": -1.75}, "mean_basin_volumes_Å3": {"Sr": 17.7, "La": 19.9, "N": 17.4}}, "ground_state": {"method": "r²SCAN", "program": "our DFT code", "energy_above_hull_meV_per_atom": 50, "magnetic_order": "none"}, "notes_on_the_results": {"notes": ["The remaining notes are on the crystal's structure and ground state.", "The ground state's Fermi level lies about 0.3 eV below a gap of about 0.7 eV, with 1 hole between them for every 12 atoms."]}, "run_times": {"this_property": ["Our DFT code, r²SCAN single point with Bader charges (12 atoms, 448 k-points): 15 s on 16 vCPUs (AMD EPYC)."]}}